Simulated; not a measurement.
{"formula": "CuAl5Te8", "space_group": "F-43m", "property": "electric field gradients and quadrupole couplings", "method": {"name": "r²SCAN+rVV10", "program": "dft", "known_error": "In our tests on 74 crystals, 83 quadrupole couplings of various elements lay typically 10% from the measured ones, and within 25% four times in five, though small ones can be far off."}, "notes": ["The gradients are for atoms at rest. Vzz is the tensor's principal value of largest size. A coupling is the size of eQVzz/h, for the isotope's tabulated quadrupole moment Q (Stone, IAEA, INDC(NDS)-0833, 2021). A site's number counts its element's sites in the structure's order.", "Spin–orbit coupling is left out, which can move the gradients at and beside Te. In our tests it moved some heavy elements' by next to nothing, and Bi's in Bi₂Se₃ by over half.", "The remaining notes are on the crystal's structure and ground state.", "r²SCAN+rVV10 puts Cu's and Ag's filled d levels too high, so such a compound's gap is typically 0.6 to 1.1 eV too narrow, and can close.", "With spin–orbit coupling a gap in r²SCAN+rVV10 is usually too narrow, so it needn't be nearer the real one than the gap without."], "caution": "The crystal's structure or ground state is in some doubt; see the notes after the results.", "structure": {"cell": {"a": 11.46}, "sites": [["Cu", "4a", 0, 0, 0], ["Al", "4c", 0.25, 0.25, 0.25], ["Al", "16e", 0.632, 0.632, 0.632], ["Te", "16e", 0.3837, 0.3837, 0.3837], ["Te", "16e", 0.8704, 0.8704, 0.8704]], "relaxed_in": "r²SCAN+rVV10", "starting_structure": "a calculated one from the Alexandria database"}, "values": {"sites": {"Cu": {"Vzz_1e21_V_per_m2": 0.0}, "Al1": {"Vzz_1e21_V_per_m2": 0.0}, "Al2": {"Vzz_1e21_V_per_m2": 0.2, "asymmetry": 0.0, "Vzz_axis": "along ⟨111⟩", "isotope": "27Al", "quadrupole_coupling_size_MHz": 0.718, "highest_NQR_line_MHz": 0.216}, "Te1": {"Vzz_1e21_V_per_m2": 20.7, "asymmetry": 0.0}, "Te2": {"Vzz_1e21_V_per_m2": -0.86, "asymmetry": 0.0}}}, "ground_state": {"method": "r²SCAN+rVV10", "program": "dft", "energy_above_hull_meV_per_atom": 59, "magnetic_order": "none"}, "notes_on_the_results": {"notes": ["By Löwdin's projections, Al2's p orbital along the axis of Vzz holds 0.63 electrons, and the two across it 0.65 each on average. These counts move charge from anions to cations, so they compare only between sites with like neighbours, and to about 0.03 electron. In our tests an imbalance of under 0.2 electron followed the gradient poorly.", "The remaining notes are on the crystal's structure and ground state.", "The crystal lies 59 meV per atom above another structure of this formula, one built by analogy with a form of CuIn₅Te₈, in space group C2."]}, "run_times": {"this_property": ["r²SCAN+rVV10 single point with electric field gradients (14 atoms, 5×5×5 k-mesh): 13 s on 4 vCPUs (AMD EPYC).", "r²SCAN+rVV10 single point (14 atoms, 5×5×5 k-mesh): 19 s on 4 vCPUs (AMD EPYC).", "Together these used 2.1 vCPU-minutes."]}}